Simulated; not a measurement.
{"formula": "ScNi5", "space_group": "P6/mmm", "property": "orbital make-up of the electronic states", "method": {"name": "r²SCAN, with Löwdin's projections of the states", "program": "our DFT code", "known_error": "In our tests on 61 crystals, our DFT code and VASP agreed within 0.05 eV on a centre and 1 point on a share nine times in ten, but another choice of orbitals often changes a share by 10 to 60% of itself, and typically moves a centre by 0.1 eV, or by 0.3 for an early metal's d and 0.7 for a metal's p."}, "notes": ["Our DFT code projects the states on free atoms' orbitals, made orthogonal by Löwdin's method, and our own script averages over energy, so counts and shares are approximate.", "A shell's centre is the mean energy of the middle 80% of its filled states, over all its element's atoms, and its marks are the means around their 10% and 90% points. Its count includes its share of the bonds, so a formally empty shell has one too.", "Energies are from the Fermi level, and states are counted down to −12 eV, or −17 for Sc 3d. A shell may have gaps between its marks, so its centre is a mean and needn't be a level. Weight in a distant band can pull a mark far out, and the centre too.", "Densities of states are of both spins, and are converged to about 5%, except beside narrow peaks and in dips. Those at the Fermi level are averaged over about 0.1 eV, so beside a steep edge they take in its tail.", "The rest of the states lies in shells that aren't named, such as most elements' outer s, or in no orbital, as between the atoms. Most metals' empty p shells aren't projected on, so their neighbours' counts and shares take in part of that weight.", "The d shell of Sc is wide enough to take in part of the neighbours' states, so its weight in the filled states and at the Fermi level can be too high.", "The remaining notes are on the crystal's structure and ground state.", "r²SCAN can give a metal moments that are too large, or that the real one lacks, and can choose the wrong order."], "values": {"filled_shells": {"Sc 3d": {"electrons_per_atom": 1.8, "centre_eV": -2.5, "lower_mark_eV": -4.8, "upper_mark_eV": -0.6}, "Ni 3d": {"electrons_per_atom": 8.8, "centre_eV": -2.09, "lower_mark_eV": -3.9, "upper_mark_eV": -0.6}}, "states_at_the_fermi_level_per_eV_per_atom": 0.71, "mean_states_per_eV_per_atom_in_ranges_from_the_fermi_level": {"−1.5 to 0 eV": 1.97, "−0.3 to 0 eV": 0.8, "0 to 0.3 eV": 0.7, "0 to 1.5 eV": 0.67}, "shares_at_the_fermi_level_percent": {"Ni 3d": 80, "Sc 3d": 6, "the rest": 14}, "states_at_the_fermi_level_per_eV_per_atom_of_its_element": {"Sc 3d": 0.27, "Ni 3d": 0.68}}, "structure": {"cell": {"a": 4.701, "c": 3.916}, "sites": [["Sc", "1a", 0, 0, 0], ["Ni", "2c", "1/3", "2/3", 0], ["Ni", "3g", 0.5, 0, 0.5]], "relaxed_in": "r²SCAN", "starting_structure": "a measured one from the Crystallography Open Database"}, "ground_state": {"method": "r²SCAN", "program": "our DFT code", "energy_above_hull_meV_per_atom": 14, "magnetic_order": "ferromagnetic"}, "notes_on_the_results": {"notes": ["Within 1.5 eV of the Fermi level the density of states, per eV and atom and averaged over about 0.1 eV, is highest (2.73) at −0.95 eV. Within 1.5 eV of the Fermi level it is lowest (0.48) at +1.05 eV."]}, "run_times": {"this_property": ["Our DFT code, r²SCAN single point with density of states (6 atoms, 9×9×9 k-mesh, 4,352-point k-mesh for the density of states, spin-polarised): 17 s on 16 vCPUs (AMD EPYC)."]}}